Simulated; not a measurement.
{"formula": "LiNiPO4", "space_group": "Pnma", "property": "the optical frequencies, with the atoms that move in each", "method": {"name": "lattice dynamics at Γ, starting from the crystal as relaxed in B3LYP", "program": "our DFT code", "run_in": "B3LYP", "as_run": ["Our DFT code calculated the vibrations at Γ by perturbation theory in B3LYP, for the relaxed crystal, in its magnetic order. The force constants come from a coarser k-mesh than usual, on which soft polar vibrations come out too soft."], "in_general": "The harmonic frequencies at the zone centre of the primitive cell are calculated in the ground state's own method and magnetic order, for a metal or an insulator. They leave out the longitudinal shift, anharmonicity and the rest of the zone, so they can't show that a crystal is stable. Against 15 or more crystals' measurements, r²SCAN's and HSE06's highest frequency was typically 2 or 3% off, more if soft. Our DFT code gives the force constants, or VASP the forces on displaced atoms, from which our own scripts take them. The scripts impose the crystal's symmetry and the acoustic sum rule, and find the modes."}, "notes": ["Our DFT code calculated the vibrations at Γ by perturbation theory in B3LYP, for the relaxed crystal, in its magnetic order. The force constants come from a coarser k-mesh than usual, on which soft polar vibrations come out too soft."], "structure": {"cell": {"a": 10.14, "b": 5.911, "c": 4.711}, "sites": [["Li", "4a", 0, 0, 0], ["Ni", "4c", 0.2242, 0.25, 0.4834], ["P", "4c", 0.4057, 0.25, 0.9178], ["O", "4c", 0.0475, 0.25, 0.7003], ["O", "4c", 0.4003, 0.25, 0.2409], ["O", "8d", 0.1649, 0.5434, 0.2776]], "relaxed_in": "B3LYP", "starting_structure": "a measured one from the Crystallography Open Database"}, "values": {"lowest_optical_vibration_at_Γ_in_cm⁻¹": 105, "highest_vibration_at_Γ_without_the_longitudinal_shift_in_cm⁻¹": 1135}, "notes_on_the_results": {"notes": ["Optical vibrations at Γ in cm⁻¹, each with the element that has the largest share of its kinetic energy: 105 (53% Ni), 117 (38% O), 117 (58% Ni), 154 (50% O), 163 (67% O), 165 (72% Ni), 170 (93% Li), 171 (92% Li), 171 (68% Ni), 175 (45% O), 180 (80% O), 181 (77% Li), 185 (81% Ni), 187 (38% Li), 189 (84% Ni), 191 (58% Ni), 207 (44% Li), 213 (34% O), 216 (42% O), 229 (43% O), 230 (88% O), 232 (59% Li), 242 (43% Li), 244 (58% O), 244 (77% O), 248 (64% O), 249 (51% O), 257 (51% O), 267 (46% O), 279 (42% O), 289 (51% Li), 292 (91% O), 295 (43% Li), 299 (46% O), 307 (65% O), 308 (92% O), 309 (95% O), 334 (82% O), 339 (91% O), 349 (46% O), 353 (61% O), 405 (80% Li), 406 (80% Li), 410 (99% O), 425 (99% O), 447 (97% O), 449 (92% O), 454 (89% O), 459 (98% O), 461 (83% Li), 472 (66% Li), 491 (82% O), 508 (98% O), 540 (68% O), 541 (66% O), 568 (67% O), 572 (80% O), 576 (79% O), 588 (82% O), 588 (81% O), 594 (79% O), 628 (76% O), 633 (66% O), 647 (68% O), 647 (78% O), 930 (98% O), 931 (99% O), 933 (59% O), 937 (98% O), 937 (98% O), 940 (57% O), 960 (58% O), 969 (56% O), 996 (58% O), 1006 (58% O), 1015 (60% O), 1059 (57% O), 1060 (56% O), 1076 (58% O), 1086 (54% O), 1135 (56% O). In a polar crystal these are the transverse frequencies.", "Each element's frequency in cm⁻¹, if one of its atoms moved in every primitive cell, all in step, with the other atoms held, as a root mean square over sites and directions: Li 333, Ni 216, P 732 and O 590. The root mean square of all the frequencies at Γ, with the three acoustic ones as zero, is 546 cm⁻¹."]}, "run_times": {"this_calculation": ["Our DFT code, B3LYP DFPT Γ-point phonons with their ground state (28 atoms, 18 k-points, spin-polarised): 1.9 h on 32 vCPUs (Intel Xeon)."]}}